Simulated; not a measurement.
{"formula": "Rh5B4", "space_group": "P6_3/mmc", "property": "plasma frequency and Fermi velocity", "method": {"name": "r²SCAN", "program": "The DFT code and BoltzTraP2 26.3.1", "known_error": "In our tests on 28 metals, its plasma frequencies missed the measured ones by 13% in the median and were mostly too high, most of all in the magnets Fe and FeSn, at 1.7 and 2.6 times the measured."}, "notes": ["BoltzTraP2 interpolated the bands from 3829 irreducible k-points. The sums over the Fermi surface are at 300 K, without spin–orbit coupling. The plasma frequency is Drude's, unscreened. All electrons are taken to have one mean free path λ, which isn't calculated. Correlations that make electrons heavier are left out."], "values": {"plasma_frequency_eV": 3.61, "rms_fermi_velocity_1e5_m_per_s": 3.39, "resistivity_times_mean_free_path_1e-16_ohm_m2": 16.0, "lowest_plasma_frequency_eV": 3.4, "highest_plasma_frequency_eV": 3.71, "resistivity_times_mean_free_path_along_best_axis_1e-16_ohm_m2": 15.6, "resistivity_times_mean_free_path_along_worst_axis_1e-16_ohm_m2": 16.2}, "structure": {"cell": {"a": 3.318, "c": 20.298}, "sites": [["Rh", "2c", "1/3", "2/3", 0.25], ["Rh", "4e", 0, 0, 0.1476], ["Rh", "4f", "1/3", "2/3", 0.0474], ["B", "4f", "1/3", "2/3", 0.5859], ["B", "4f", "1/3", "2/3", 0.6963]], "relaxed_in": "r²SCAN", "starting_structure": "a measured one from the Crystallography Open Database"}, "ground_state": {"method": "r²SCAN", "program": "dft", "energy_above_hull_meV_per_atom": 0, "magnetic_order": "none"}, "notes_on_the_results": {"notes": ["The plasma frequency is 3.71 eV in the ab plane and 3.40 along c, with a root mean square of 3.61. On their own k-mesh, these sums have 0.47 states per eV and atom at the Fermi level.", "The resistivity times λ is 16.2 × 10⁻¹⁶ Ω m² in the ab plane and 15.6 along c, with a harmonic mean of 16.0."]}, "run_times": {"this_property": ["r²SCAN single point with band energies, 15 runs (18 atoms, 288 k-points): from 9 s (bands at 48 k-points) to 43 s (bands at 957 k-points) on 16 vCPUs (AMD EPYC), summing to 6.5 min.", "BoltzTraP2, band interpolation and Boltzmann transport, 5 runs (18 atoms, 7 bands): from 4 s (240 irreducible k-points) to 18 s (1,400 irreducible k-points) on 4 vCPUs (AMD EPYC), summing to 41 s.", "BoltzTraP2, band interpolation and Boltzmann transport (18 atoms, 7 bands, 3,829 irreducible k-points): 1.9 min on 32 vCPUs (AMD EPYC).", "Together these used 2.8 vCPU-hours."]}}